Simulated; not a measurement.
{"subject": "Segregation of P in place of Cu to the metastable form of the coincidence interface of Al-terminated θ-CuAl2(001) with N-terminated WC-type TaN(0001)", "series": ["Guests in place of Cu at the metastable form of the coincidence interface of Al-terminated θ-CuAl2(001) with N-terminated WC-type TaN(0001), in which the guest changes", "P in place of Cu at the interfaces of CuAl2 (θ phase), in which the other material or the faces that meet changes"], "method": "Plane-wave PAW r²SCAN, at a cutoff of 510 eV, with no spin–orbit coupling, zero-point energy or entropy. The periodic cell has 210 sites and one guest for every 1.08 nm² of the interface, 8.5 Å from its images. Its size is fixed, and its second interface, whose atoms are held, is 13.9 Å away across the CuAl2. The learned potential PET-MAD proposed forms at the interface from 41 starts. r²SCAN relaxed 7 of those forms, mostly the likeliest to be lowest. The perfect crystal, in a cell of 96 sites, was searched likewise. Throughout, the perfect crystal included, the guest replaces one Cu atom. It may prefer another sort of site, which isn't compared here. A guest beside a vacancy wasn't tried, and a large one may lie lower there. Nor was it tried on the sites of the TaN or inside that, where it may lie lower. Relaxations ran to 0.015 eV/Å, looser than the program's default, on 4 k-points with a Gaussian smearing of 0.25 eV. Each energy is a single point on 24 k-points, at a smearing of 0.15 eV, with a search for lower electronic states, extrapolated to no smearing. In those the program solves a few k-points and interpolates to the rest, which isn't its default, and the search's trials take a coarser mesh. The other cells' meshes are about as dense. The other methods are such single points on r²SCAN's lowest structures, scaled to their own volume of CuAl2: PBEsol (480 eV, lengths × 1.0011) and RPBE (480 eV, lengths × 1.0199). Neighbours are an element's atoms up to 1.25 times as far as its nearest. A Bader charge is left out where the program warned that the basins are ill-defined. A segregation energy is a form's energy less that of the guest's lowest form in the perfect crystal, so a negative one means that the interface binds it. Whether the guest would dissolve or precipitate isn't tested.", "known_errors": "In our tests on 6 cases at interfaces, twice the area moved the lowest segregation energy by 0.04 eV on average (8% of the mean size, and at most 0.11 eV), and the change in the work of separation by 0.07 eV on average (8% of the mean size, and at most 0.18 eV). Harder searches on other potentials found a form over 0.05 eV lower, in the bulk or at the interface, in none of 20 random cases, and on the faces in 4 of 20. None of those tests had a compound wire or SiO2. ", "lab_check": "Too few measurements could be compared to pass or fail our segregation energies at interfaces. Against the only one, a loosely measured enthalpy at Al's interface with Al₂O₃, r²SCAN bound the guest too weakly, by 57% of the measured size.", "clean_interface": {"method": "r²SCAN", "surface_cells_of_wire_and_partner": [3, 15], "angle_between_their_shortest_lattice_vectors_deg": 15.0, "wire_strain_percent": 0, "partner_principal_strains_percent": [0.1, -3.7], "wire_thickness_A": 13.9, "partner_thickness_A": 9.8, "wire_atoms_in_a_full_layer": 18, "wire_atoms_added_at_the_interface": 15, "wires_outer_layers": [{"atoms": 14, "spacing_from_the_partners_first_layer_A": 1.09}], "pairs_across_the_interface": {"Al-N": {"shortest_A": 1.87, "within_2.3_A": {"pairs_per_nm2": 38.9, "mean_A": 1.99}}, "Al-Ta": {"shortest_A": 2.94, "within_3.49_A": {"pairs_per_nm2": 38.9, "mean_A": 3.05}}, "Cu-N": {"shortest_A": 3.08}, "Cu-Ta": {"shortest_A": 4.49}}, "work_of_separation_J_m2": 5.51, "parted_face": "The faces keep the interface's own arrangement or number of atoms, so they aren't both perfect.", "work_of_adhesion_against_a_perfect_face_J_m2": 4.86, "work_of_parting_one_layer_within_the_wire_J_m2": 2.47, "found_by": "learned potentials' searches over translations and the number of the wire's formula units, with the lowest forms relaxed in r²SCAN. The orientation and termination were chosen, and the interface was kept sharp.", "antisites": "The clean interface already has Cu on or near sites of the crystal's Al (2.6 to 3.1 Å from the plane) and Al on a site of the crystal's Cu (3.6 Å from the plane). Sites here are named by their atoms in the clean cell. So a guest or vacancy in such an atom's place is really on the other sublattice, and its binding includes that antisite's removal, while the other element in its place restores the crystal's order."}, "doubts": ["Some of these results are doubtful; see the notes after them."], "in_the_perfect_crystal": [{"form": "in place of Cu", "r²SCAN": {"site_without_the_guest": {"neighbours": "2 Cu at a mean 2.40 Å and 8 Al at a mean 2.56 Å", "Voronoi_volume_A3": 12.1}, "guest_to_neighbours_A": {"Cu": [2.37, 2.37], "Al": [2.65, 2.65, 2.65, 2.65, 2.65, 2.65, 2.65, 2.66]}, "guest_Voronoi_volume_A3": 13.2, "largest_move_of_the_host_A": 0.1, "guest_Bader_charge_e": -2.15}}], "at_the_interface": [{"form": "in place of Cu, 2.7 Å from the plane", "such_places_per_nm2": 0.93, "r²SCAN": {"site_without_the_guest": {"neighbours": "1 Cu at a mean 2.46 Å and 8 Al at a mean 2.70 Å", "Voronoi_volume_A3": 14.8}, "guest_off_that_site_A": 0.4, "guest_to_neighbours_A": {"Cu": [2.3], "Al": [2.49, 2.49, 2.52, 2.56, 2.93, 2.97, 3.05]}, "guest_Voronoi_volume_A3": 15.3, "largest_move_of_the_host_A": 0.27, "segregation_energy_eV": -1.1}}, {"form": "in place of Cu, 2.5 Å from the plane", "such_places_per_nm2": 0.93, "r²SCAN": {"site_without_the_guest": {"neighbours": "4 Cu at a mean 2.69 Å and 6 Al at a mean 2.56 Å", "Voronoi_volume_A3": 13.6}, "guest_off_that_site_A": 0.35, "guest_to_neighbours_A": {"Cu": [2.28, 2.66], "Al": [2.35, 2.56, 2.62, 2.72, 2.76, 2.79]}, "guest_Voronoi_volume_A3": 14.6, "largest_move_of_the_host_A": 0.28, "guest_Bader_charge_e": -1.96, "segregation_energy_eV": -0.89}}, {"form": "in place of Cu, 2.4 Å from the plane", "such_places_per_nm2": 0.93, "r²SCAN": {"site_without_the_guest": {"neighbours": "6 Al at a mean 2.60 Å and 3 Cu at a mean 2.66 Å", "Voronoi_volume_A3": 16.2}, "guest_off_that_site_A": 1.49, "guest_to_neighbours_A": {"Cu": [2.27, 2.3, 2.83], "Al": [2.54, 2.8, 2.86, 3.05, 3.07]}, "guest_Voronoi_volume_A3": 17.7, "largest_move_of_the_host_A": 0.48, "guest_Bader_charge_e": -1.12, "segregation_energy_eV": -0.83}}, {"form": "in place of Cu, 2.6 Å from the plane (the roomiest site)", "such_places_per_nm2": 0.93, "r²SCAN": {"site_without_the_guest": {"neighbours": "7 Al at a mean 2.71 Å and 4 Cu at a mean 2.90 Å", "Voronoi_volume_A3": 16.6}, "guest_off_that_site_A": 0.87, "guest_to_neighbours_A": {"Cu": [2.29, 2.42, 2.83], "Al": [2.49, 2.56, 2.83, 2.97]}, "guest_Voronoi_volume_A3": 17.2, "largest_move_of_the_host_A": 0.36, "guest_Bader_charge_e": -1.37, "segregation_energy_eV": -0.72}}, {"form": "in place of Cu, 2.6 Å from the plane", "such_places_per_nm2": 0.93, "r²SCAN": {"site_without_the_guest": {"neighbours": "5 Al at a mean 2.56 Å, 4 Cu at a mean 2.56 Å and 3 N at a mean 3.68 Å", "Voronoi_volume_A3": 13.7}, "guest_off_that_site_A": 0.39, "guest_to_neighbours_A": {"Al": [2.33, 2.47, 2.57, 2.67], "Cu": [2.39, 2.41, 2.46, 2.89]}, "guest_Voronoi_volume_A3": 14.0, "largest_move_of_the_host_A": 0.36, "segregation_energy_eV": -0.69}}, {"form": "in place of Cu, 2.5 Å from the plane", "such_places_per_nm2": 0.93, "r²SCAN": {"site_without_the_guest": {"neighbours": "7 Al at a mean 2.50 Å and 3 Cu at a mean 2.82 Å", "Voronoi_volume_A3": 13.2}, "guest_to_neighbours_A": {"Al": [2.36, 2.42, 2.51, 2.53, 2.59, 2.77, 2.81], "Cu": [2.85, 3.03, 3.04], "N": [3.23, 3.45, 3.53]}, "guest_Voronoi_volume_A3": 14.5, "largest_move_of_the_host_A": 0.31, "guest_Bader_charge_e": -2.36, "segregation_energy_eV": -0.67}}, {"form": "in place of Cu, 2.5 Å from the plane (the tightest site)", "such_places_per_nm2": 0.93, "r²SCAN": {"site_without_the_guest": {"neighbours": "6 Al at a mean 2.53 Å, 3 Cu at a mean 2.50 Å and 1 N at a mean 3.08 Å", "Voronoi_volume_A3": 12.8}, "guest_to_neighbours_A": {"Cu": [2.36, 2.41, 2.54], "Al": [2.42, 2.48, 2.52, 2.55, 3.0], "N": [3.23, 3.97]}, "guest_Voronoi_volume_A3": 13.7, "largest_move_of_the_host_A": 0.29, "guest_Bader_charge_e": -1.9, "segregation_energy_eV": -0.5}}], "lowest_form": {"segregation_energy_eV": {"r²SCAN": -1.1, "PBEsol": -0.97, "RPBE": -0.9}, "agreement": "The methods agree on the sign. In r²SCAN, PBEsol and RPBE the interface binds the guest. They span 0.20 eV, or 18% of the largest."}, "cohesion": {"method": "The cell is parted between its two materials by 13 Å of vacuum, with a dipole correction, and relaxed. The change in the work of separation is the guest's energy on the faces less that in its lowest form at the interface (Rice and Wang's measure), so a positive one strengthens it and a negative one embrittles it. This is ideal brittle parting, with no plasticity, and it matters only as far as the guest gathers there. r²SCAN relaxed 7 of the potential's forms on the faces. The two materials stay joined at the cell's second interface.", "lab_check": "This sort missed its lab check, of the sign of a guest's effect on adhesion. With the guest in the lowest form that counted on either face, r²SCAN (in some cases r²SCAN+rVV10) had the right sign in 12 of 13 cases where it lowers a measured adhesion, and in 6 of 11 where it raises one (3 of 11 before we found values on oxides' faces unsound, and stopped counting them). With the guest kept on the wire's face those were 9 of 13 and 9 of 11. Most of the measurements are loose, and a bare face can be far more reactive than a real one.", "doubts": ["Some of these results are doubtful; see the notes after them."], "with_the_guest_on_the_face_of_the_wire": {"form": "in place of Cu, 0.5 Å beneath the outermost plane of the face of CuAl2, though open to the vacuum", "r²SCAN": {"site_without_the_guest": {"neighbours": "6 Al at a mean 2.56 Å and 2 Cu at a mean 2.60 Å"}, "guest_off_that_site_A": 1.34, "guest_to_neighbours_A": {"Al": [2.48, 2.48, 2.53, 2.59, 2.61]}, "largest_move_of_the_host_A": 0.91, "change_in_work_function_eV": 0.03}}, "with_the_guest_on_the_face_of_the_other_material": "No form there counted, so there's no value, though that parting may be the easier one.", "notes_on_the_results": {"doubts": ["Relaxed again without the guest, the host of the form on the CuAl2 ends in another form, 0.10 eV below the clean parted cell in r²SCAN. The guest's energies there count from that host. If it takes that form only once the guest has gone, they're too high by as much.", "A form on the faces that relaxed about 0.4 eV lower isn't counted, since in it the host slid or rebuilt.", "A form that counts on the faces moves three or more of the host's atoms by over 0.6 Å in this narrow cell, so its energy may depend on the coverage. ", "The host's moves on the faces count from a stored cell, which moves by up to 1.5 Å with no guest.", "The clean CuAl2 parts more easily within itself, so this isn't where the joint would break, and its own atoms may also gain by staying on the other face.", "So its faces are metastable, and the value of a guest that disturbs them is unsure by up to about 1.8 eV."]}}, "structure": {"about": "The lowest form at the interface, relaxed in r²SCAN, in Å, from the guest outwards. The interface is normal to z.", "cell": [[6.001, 6.001, 0.0], [-12.001, 6.001, 0.0], [1.547, -1.258, 23.651]], "atoms": "P 0.00 0.00 0.00; Cu 1.69 -0.65 -1.41; Al -1.16 1.23 1.83; Al -0.33 -1.64 1.84; Al 1.74 0.39 1.78; Al -1.97 -1.58 -0.43; Al 0.74 -2.81 -0.35; Al -0.82 2.82 -0.45; Al 2.01 2.24 -0.52; Al -2.97 0.95 -0.38; Al 0.85 1.40 -2.78; N -1.51 -0.42 2.89; Al -0.34 -1.77 -2.76; N 0.49 1.58 2.87; N 1.30 -1.20 2.88; Al -2.25 0.11 -2.78; Cu 3.63 0.49 -0.11; Al -3.15 -0.81 1.83; Al 0.83 3.23 1.79; Al 2.47 -2.50 1.94; Al 3.51 -1.98 -0.33; Cu -1.36 -3.69 -1.46; Cu 1.73 -0.76 -3.83; Ta 0.09 -0.01 4.36; N -0.74 -3.24 2.89; N -2.31 2.37 2.94; N 3.29 0.78 2.93; Cu -1.22 2.23 -3.76; Al 3.74 0.25 -2.63; Cu -3.31 3.36 -0.07; Al 3.69 2.37 1.76; Al 2.66 -2.84 -2.72; Al -3.94 1.99 1.89; Al 0.55 -4.42 1.91; Al -1.97 4.06 1.84; Al -0.37 0.12 -4.90; Al -4.86 -1.05 -0.45; Al 4.63 -0.54 1.79; Al -3.25 -2.63 -2.79; Al -3.18 3.08 -2.56; Al -0.34 4.33 -2.74; N -3.53 -2.43 2.89; Ta -1.93 -2.02 4.37; Cu 2.52 -4.50 -0.71; Ta -2.71 0.77 4.39; N -4.31 0.37 2.93; Ta 2.08 1.98 4.37; Ta -0.72 2.79 4.38; N -0.33 4.39 2.90; Ta 0.87 -2.81 4.40; Ta 2.89 -0.82 4.38; N 2.03 -3.97 3.00; N 4.11 -2.04 2.93; Al 0.69 -4.73 -2.66; Cu -5.40 1.45 -0.09; Al 0.82 -2.89 -4.97; Cu -4.30 -0.75 -3.90; Al 2.73 1.25 -5.04; Al -5.26 1.15 -2.59; Al -2.33 -1.82 -5.23; N -1.52 -0.42 5.80; N 0.48 1.58 5.81; Al 0.81 3.25 -5.04; N 1.28 -1.21 5.81; Al -3.33 1.36 -4.92; Cu 6.12 0.65 -0.22; Cu 4.75 -3.80 -1.41; Al -6.01 0.04 1.83; Cu 5.98 -1.95 -0.10; Al 5.63 -1.75 -2.60; Al 3.78 -1.73 -5.00; Cu 4.70 2.22 -3.93; Al 5.31 -3.31 1.84; Cu 1.80 -0.84 -6.23; Ta -4.73 -1.22 4.38; Ta 4.88 1.17 4.38; Ta -3.51 3.57 4.41; N -0.73 -3.22 5.82; N -3.14 5.12 2.98; N -2.31 2.38 5.83; N -5.11 3.17 2.97; N 3.28 0.78 5.81; Cu -1.21 2.33 -6.24; Ta 3.68 -3.64 4.37; N 6.11 -0.05 2.93; Al -2.21 4.25 -4.99; Cu 4.72 -3.76 -3.88; Al 0.91 1.34 -7.02; N -3.53 -2.42 5.80; Ta -5.51 1.58 4.41; N -4.32 0.38 5.82; Ta 0.08 -0.02 7.27; N -0.33 4.39 5.82; Al -2.00 0.21 -7.04; Al 2.67 -4.76 -4.95; Al -0.28 -1.81 -7.14; N 2.08 -4.02 5.82; Ta 5.69 -1.63 4.41; N 4.08 -2.02 5.83; Cu -7.44 -0.56 -0.47; Al 5.71 0.12 -4.95; Al 7.37 -1.26 1.83; Cu -4.31 -0.60 -6.42; N -7.06 1.20 2.98; Ta -1.92 -2.02 7.25; Ta -2.72 0.78 7.27; Ta 2.08 1.98 7.27; Al -5.23 3.19 -4.87; Ta -0.72 2.78 7.28; Ta 0.88 -2.82 7.28; Ta 2.88 -0.83 7.28; Al 7.86 -0.77 -1.20; Al -6.30 0.21 -5.06; Cu 4.78 2.05 -6.33; N -3.12 5.19 5.83; N 6.08 -0.02 5.83; Al 3.61 0.38 -7.79; Al 2.97 -2.51 -7.70; Cu 7.74 -0.81 -3.74; Al -8.20 0.27 -2.73; Al 0.96 -4.74 -7.18; Al -0.19 4.16 -7.65; Ta -7.54 -0.40 4.36; Ta -4.73 -1.22 7.27; N -1.53 -0.41 8.68; Cu 1.49 -0.57 -8.69; Ta 4.89 1.17 7.28; Ta -3.52 3.58 7.30; Ta 7.70 0.38 4.37; N 0.48 1.58 8.71; N 1.26 -1.20 8.69; Ta 3.68 -3.62 7.30; Cu -0.78 1.86 -8.75; N 4.87 -4.82 5.83; Al -4.97 1.75 -7.31; Cu -4.27 5.05 -6.27; Al -2.82 3.38 -8.03; Al -3.48 -1.72 -8.42; Ta -5.52 1.58 7.30; N -0.73 -3.22 8.69; N -2.31 2.39 8.71; N 3.28 0.78 8.70; Al 5.59 -1.59 -7.38; Ta 5.68 -1.62 7.31; Al -1.01 -0.63 -9.38; N 6.88 -2.81 5.85; Cu 1.87 1.99 -9.11; Cu -1.64 -3.39 -8.74; Cu -3.14 0.96 -9.05; N -3.54 -2.42 8.68; N -4.33 0.38 8.69; N -0.33 4.38 8.70; Al 0.78 -2.98 -9.31; N 2.07 -4.01 8.73; N 4.09 -2.03 8.73; Cu -7.24 2.32 -6.29; Ta 0.04 0.00 10.21; Ta -7.52 -0.42 7.29; Ta -1.94 -2.01 10.10; Ta -2.74 0.79 10.13; Cu 2.53 -4.69 -9.08; Ta 2.11 1.97 10.17; Ta 0.85 -2.77 10.17; Ta -0.71 2.76 10.19; Ta 2.88 -0.84 10.15; Ta 7.68 0.38 7.29; N 6.08 -0.01 8.73; Cu -5.38 0.05 -9.19; Cu -1.77 5.41 -9.22; Al -8.21 0.20 -7.10; Cu 0.91 -1.18 -10.93; Cu 3.04 -2.65 -10.31; N 4.87 -4.82 8.73; Cu -4.52 5.14 -8.82; Al 0.06 1.60 -11.08; Ta -4.71 -1.22 10.17; Ta 4.84 1.19 10.19; Ta -3.53 3.56 10.21; Al 2.89 0.78 -11.03; N 6.88 -2.81 8.73; Cu -7.09 2.14 -8.76; Ta 3.68 -3.63 10.26; Al -3.49 -0.74 -10.98; Al -1.19 -2.95 -11.10; N 1.26 -1.15 11.49; N -1.61 -0.42 11.51; Ta -5.51 1.60 10.20; N 0.56 1.61 11.60; Al 5.53 -1.90 -10.26; Ta 5.70 -1.63 10.24; Al -4.27 2.01 -10.95; Al -0.57 4.45 -11.07; N -0.79 -3.16 11.53; N 3.26 0.70 11.57; N -2.32 2.34 11.60; N -3.50 -2.42 11.53; Al 6.17 0.71 -10.65; N -4.30 0.39 11.56; N 1.96 -3.99 11.52; N -0.31 4.38 11.61; N 4.09 -1.97 11.55; N 8.87 -0.81 8.73; Ta -7.53 -0.41 10.19; Al -3.52 5.16 -11.06; Ta 7.68 0.38 10.21; N 6.10 0.01 11.76; Al -7.41 1.32 -11.06; N 4.93 -4.85 11.55; N 6.89 -2.80 11.55; N 8.90 -0.86 11.57"}, "notes_on_the_results": {"doubts": ["The clean interface is only metastable. "]}, "run_times": ["relaxations with the learned potential PET-MAD, which propose the guest's sites, 3 runs (96 to 210 atoms): 83 to 1,117 s each on 16 vCPUs (AMD EPYC, Intel Xeon).", "r²SCAN relaxation, 4 runs (96 atoms): 77 to 697 s each on 8 vCPUs (AMD EPYC).", "r²SCAN single point, with a search for lower electronic states, in the DFT code, 2 runs (96 atoms): 359 to 537 s each on 8 vCPUs (AMD EPYC).", "PBEsol stresses of the perfect crystal, for its lattice, in the DFT code (6 atoms): 51 s on 16 vCPUs (AMD EPYC).", "PBEsol single point, with a search for lower electronic states, in the DFT code, 2 runs (96 atoms): 186 to 279 s each on 8 vCPUs (Intel Xeon).", "RPBE stresses of the perfect crystal, for its lattice, in the DFT code (6 atoms): 49 s on 16 vCPUs (AMD EPYC).", "RPBE single point, with a search for lower electronic states, in the DFT code, 2 runs (96 atoms): 194 to 235 s each on 8 vCPUs (AMD EPYC).", "r²SCAN relaxation, 18 runs (210 atoms): 292 to 2,684 s each on 16 vCPUs (AMD EPYC, AMD EPYC 9755, Intel Xeon).", "r²SCAN single point, with a search for lower electronic states, in the DFT code, 8 runs (210 atoms): 1,083 to 2,023 s each on 16 vCPUs (AMD EPYC, Intel Xeon).", "PBEsol single point, with a search for lower electronic states, in the DFT code (210 atoms): 570 s on 16 vCPUs (AMD EPYC).", "PBEsol single point, with a search for lower electronic states, in the DFT code, 2 runs (210 atoms): 39 to 62 s each on one H200.", "RPBE single point, with a search for lower electronic states, in the DFT code (210 atoms): 826 s on 16 vCPUs (Intel Xeon).", "RPBE single point, with a search for lower electronic states, in the DFT code, 2 runs (210 atoms): 31 to 64 s each on one H200.", "r²SCAN relaxation (210 atoms): 38 s on one H200.", "r²SCAN single point, with a search for lower electronic states, in the DFT code (210 atoms): 153 s on one H200.", "r²SCAN relaxation, 6 runs (210 atoms): 25 to 50 s each on one H100.", "r²SCAN single point, with a search for lower electronic states, in the DFT code, 2 runs (210 atoms): 163 to 167 s each on one H100.", "PBEsol single point, with a search for lower electronic states, in the DFT code, 2 runs (210 atoms): 64 to 72 s each on one H100.", "RPBE single point, with a search for lower electronic states, in the DFT code, 2 runs (210 atoms): 66 to 68 s each on one H100."]}